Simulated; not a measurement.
{"film": "Ni2Al3", "face": "Ni₂Al₃(10-11)", "precursor": "Ni(CH2CHCH2)2", "co_reactants": ["Al(CH3)2Cl", "H2"], "about": "A calculated cycle of thermal atomic layer deposition (ALD), in growth on one face of the film itself, so it says nothing of nucleation on another material. Its values are calculated, and use a measurement only where they say so. The precursor and the process may never have been tried, and volatility wasn't calculated. * marks an adsorbed species, (g) a gas and (s) a solid. Formulas show which atoms are joined, and no multiple bonds.", "caveat": "In rev-vdW-DF2's tests of this slab with Cl, CO and an adatom, a finer k-mesh than the energies' moved an energy of adsorption by up to 0.01 eV (0.9%), a wider cell (where the site was the same) by 0.01 eV (0.9%), and more held layers by 0.04 eV (2.9%), where the percentages are of those energies' mean size.", "series": ["Thermal ALD on Ni₂Al₃(10-11) with Al(CH3)2Cl and then H2, in which the metal's precursor changes", "Thermal ALD on Ni₂Al₃(10-11) from Ni(CH2CHCH2)2, in which the co-reactant changes", "Thermal ALD from Ni(CH2CHCH2)2 and Al(CH3)2Cl and then H2, in which the film or its face changes"], "conditions": "Ni(CH2CHCH2)2 at 10 Pa for 2 s, then Al(CH3)2Cl at 100 Pa for 10 s, then H2 at 100 Pa for 10 s, each followed by 5 s in vacuum. Single Al(CH3)2Cl units are in equilibrium with larger molecules, which are taken to land as such units with no barrier.", "method": {"slab": "The slab was cut from the crystal at rev-vdW-DF2's lattice (a = 4.023, c = 4.895 Å), and is 8.5 Å thick, with its lowest 56% of atoms held and Al outermost. In rev-vdW-DF2 it had the lowest surface energy of 27 endings of 9 low-index faces that aren't polar, each in its smallest cell, at chemical potentials midway between those of the film's equilibria with its two neighbouring solids.", "dft": "Plane-wave PAW DFT in our DFT code. Each adsorbed fragment and each step was calculated alone on a slab about 11 to 14 Å wide. Learned potentials proposed poses and paths, and rev-vdW-DF2 gave the structures and the adsorbates' harmonic vibrations. r²SCAN+rVV10, optB88-vdW and RPBE are single points on those. optB88-vdW is close kin to rev-vdW-DF2, so their agreement shows little. RPBE has no dispersion, and can leave a molecule unbound on those structures, which acts as a false barrier to its landing, so its kinetics means little for bulky precursors.", "network": "The steps were listed by rule: the loss of each ligand, the scissions of small fragments, chosen transfers of H and of ligands, and the ways to volatile products. A step outside that list may be faster. A metal complex or silane that any of our cycles doses is taken only in the pose in which it lands, even where a step makes it on the face. Some have a form that is lower by 0.2 to about 2 eV, so such a step can be far too slow. A larger ligand breaks down only by the one or two routes that a rough search with the learned potential PET-MAD found easiest, and takes H in one order. That choice matters: for one Ru precursor, adding other cycles' carbon fragments cut the growth 7 to 600 times, and the precursor's own deposition thousands of times. The co-reactant by itself runs on all this cycle's steps, which depend on the precursor's ligands, so its own deposit, and whether growth counts as self-limited, can differ greatly between cycles on one face.", "rates": "Harmonic transition-state theory, on the adsorbates' own modes less a saddle's lowest, with those under 50 cm⁻¹ raised to that, and ideal gases with their full entropy. There's no tunnelling, and equivalent paths count once. Diffusion and a molecule's landing in its adsorbed state are assumed to have no barrier. An atom joins or leaves a solid, with no barrier, as a bare adatom. On a flat face a lone one usually lies well above the solid, so the last ligand may leave more easily at a real step or island. A metal atom can also do so with one of the face's O, as at a kink, and in a further run with one halogen. Either can give etching, which may or may not be real. Where DFT's layers of a compound film's own elements, or of Al or Zn, gather into islands, atoms also pass straight between those and the solids, which can speed etching as well as growth, though a step's values are a lone adatom's. Other atoms first have to leave theirs.", "simulation": "Our own mean-field rate equations, with 15 sites a nm² and nothing fitted to measurements, ran from the clean face for up to 100 cycles. Residues can go on building up for thousands, so even a growth that isn't marked as still changing may later fall, or stop. By-products never return, one with a metal, Si or B but no C or H leaves no faster than its vapour pressure in that functional allows (where it isn't also a reactant, and the calculated solids and 100 Pa of O2 can make it up; RPBE's is often many powers of ten above the others', and can give false etching), and the face keeps its structure. In a cycle, residues stay on top and block the face, and a solid that their chemical potentials favour is only noted. The precursor was also run by itself, on the steps that all its cycles on this face share, and once more with its metal's carbides, nitrides, oxides and phosphides free to grow and one atomic layer of the film within reach. Any carbon of its own can also become graphite, with no barrier, in a third such run, and in no other. In those three its own O, and its N except on a nitride, are crowded as its other fragments are. No other solid has a surface of its own, so the model can miss the growth of an oxide that ends a real window. The cycles ended sooner only where they repeated exactly, or were very slow to integrate. Any others are marked as still changing if their deposit varied by over 5% plus 0.005 atoms a nm² in the last 30, unless they swing. A swing's mean can depend on the time steps. The metal and each calculated compound of the film's two elements can grow, with no barrier to nucleation or to mixing, though a bare metal atom reaches a compound only through its pure solid, and one atomic layer of the earlier film can react in each cycle, or in the whole of a reactant's run by itself. Many windows rest on that depth. Bare foreign adatoms that are under 1e-20 a site name no solid, unless the face also holds islands of them, or bare carbon chains.", "crowding": "A fragment's binding weakens as in DFT's layers of it, or of one with the same two or more atoms other than H, and steeply beyond the densest, which a small cell can make too sharp for a large ligand. Any other, and NH3, is raised by the layer's spreading pressure times its van der Waals footprint, and if it's volatile by at most its binding. Any attraction in DFT's layers is left out, unless single atoms gather into islands. A gas with a calculated vapour pressure counts as volatile above 1e-4 Pa, a sharp switch that can itself start or stop the growth. Only this cycle's own layers lend their curves, so another cycle on this face may crowd the same fragment differently. A molecule that may lie on top of the layer takes almost no room, so one that evaporates slowly can pile up past a layer. A metal complex's saddle is raised as its reactants are, and any other by the mean of its two sides. There are no hydrogen bonds between unlike species, so NH3 and H2O are hindered too much. In 5678 of our rev-vdW-DF2 calculations of a fragment or a saddle in a layer of another, made after this rule was chosen, the mean rise was 0.52 eV, and 0.80 eV by this rule, whose mean error was 0.50 eV (77% of the rises' mean size). 40% of those layers were of O, CO, Cl or F, and 75% on pure metals. A full layer can jam, since a step's products need their whole size in it, which can give a false lack of growth. Growth can be very sensitive to those sizes: making one residue 7% smaller cut one cycle's a hundredfold, and giving fragments that differ only in H their own sizes, in place of one, moved some onsets by over 200 K, in several functionals alike. The model also assumes that H crowds only H, that bare metal atoms crowd only each other, that a co-reactant's own O, N, halogen, Si, B, Al or Zn species crowd only each other (but for O beside a halide or oxide precursor), and that all the rest crowd each other. In DFT's layers those groups do crowd each other. The assumption stands in for a real layer's defects and for reactions on top of it, so the groups' amounts can add up to more than a real face holds. One further run has a single group. Where a layer was calculated in two cells, and its lone fragment binds more strongly in the wider one than in the narrower, that gain is left out, as is any smaller repulsion."}, "checks_against_measurements": ["This model missed our pass mark against published processes (70% of each outcome right, and temperatures within 50 K, better than guessing their median and 75% in order). So did an earlier version, whose cases guided its changes. It ran at its own doses, on flat faces, and is fitted to no case, but wasn't built blind to any. Growth counted, self-limited or not, at any temperature that the paper tried, unless one foreign solid stayed favoured. The figures are rev-vdW-DF2's. Its new cases are too few for a pass. Of 6 processes that grew the metal, it grew it in 3, but all of those are just old cases with one more dose. In 6 that grew an oxide or a nitride, it grew no metal, but nothing else either. For 7 precursors, its temperatures of decomposition were a mean 219 K from the published ones (42% of the absolute temperature; +162 K with its sign), or 120 K (23%; +40 K) if their carbon can become graphite, against 85 K for guessing their median. Many of the published ones are only upper bounds, and one is disputed. On the old cases, which are no test of the changes, it grew the metal in 19 of the 24 that did (RPBE in 4, and rev-vdW-DF2 in 2 if every adsorbate crowds every other), and wrongly in 3 of the 11 that didn't. It was off by 78 K (16%; +58 K) in 18 lowest reported temperatures of growth, against 47 K for guessing, and by 267 K (50%; +255 K) in 8 of decomposition, or 126 K (24%; +37 K) with graphite, against 86 K. Temperatures outside 50 to 650 °C count as those ends, and without graphite 9 of the 15 precursors didn't decompose below 650 °C. Most of the processes that grew the metal burn the ligands of Ru, Rh or Ir, and none confirms the model's growth from a chloride, or of a silicide or an aluminide.", "The model also missed our pass mark on published processes for Co, Cu, Ni, Pt, W and four nitrides, with no silicide or aluminide among them. They were listed beforehand, but the model was then changed after runs on closely related cycles, and a few weren't calculated. In rev-vdW-DF2 it grew the metal in 13 of 15 that did (7 if every adsorbate crowds every other, and 4 in RPBE), though two of those were only a Cu precursor's own decomposition. The count stayed at 13 until more of nitrogen's steps were added, which made it 14, but that came after these results had been seen, so the gain is no test. It grew the metal in just 2 of 12 more that had been set aside as poorer tests. It grew a conducting nitride in 2 of 10 that did, and only from 450 °C. Of 28 that gave an oxide, another nitride or nothing, it wrongly grew the conductor in 11 (4 with that crowding), and nothing in 14. With O₂ or O₃ as the only co-reactant, all 12 processes of Co, Cu, Ni and W really gave oxides, but it gave the metal in 7. It was off by a mean 122 K (23% of the absolute temperature; +89 K with its sign) in 11 lowest reported temperatures of growth, most of all on the nitrides, against 79 K for guessing their median. In 11 temperatures of decomposition, many only bounds and none on Cu or Ni, it was off by 264 K (51%; +264 K), or 135 K (26%; +84 K) with graphite, against 66 K. Those figures count as 650 °C the 2 that didn't grow below that, and the 7 that didn't decompose (1 with graphite).", "Against the tabulated enthalpies of 26 whole reactions of 12 precursors (halides, carbonyls and RuO₄), for each molecule of precursor, the mean absolute error was 1.57 eV (47% of the mean size) in rev-vdW-DF2, 1.59 (47%) in r²SCAN+rVV10, 1.94 (57%) in optB88-vdW and 1.76 (52%) in RPBE. Every one was too far uphill in every method, so the methods' spread doesn't show this error. VASP repeated three of them in all but RPBE, and was a further 0.05 to 0.36 eV uphill (2% to 13% of the error). In rev-vdW-DF2, 93 differences between them of over 0.3 eV (5.1 on average) were 15% off, and 95% had the right sign. So rev-vdW-DF2 missed our pass mark (0.5 eV and 15%). For 3 that burn two precursors' ligands, the mean absolute error was 5.53 eV (8.9% of the mean size) in rev-vdW-DF2, 4.46 (7.1%) in r²SCAN+rVV10, 5.67 (9.1%) in optB88-vdW and 4.88 (7.8%) in RPBE. So rev-vdW-DF2 missed our pass mark (the same).", "Against 15 barriers of small molecules on Ru, Rh, Ir and NiAl, derived from measurements (three are those of functionals that match molecular beams, one of them RPBE), the mean absolute error was 0.41 eV (46% of the mean size) in rev-vdW-DF2, 0.50 (55%) in r²SCAN+rVV10, 0.35 (39%) in optB88-vdW and 0.16 (18%) in RPBE. On average rev-vdW-DF2 put the 7 from the gas 0.56 eV (77%) too low, the 5 splittings on the surface 0.29 eV (31%) too low and the 3 recombinations 0.28 eV (22%) too high. In rev-vdW-DF2, 29 differences between them of over 0.2 eV (0.87 on average) were 58% off, and 86% had the right sign. So rev-vdW-DF2 missed our pass mark (0.2 eV and 25%, with differences under 50% off and 85% right in sign). RPBE met it. Trends between faces are barely tested. No measured case had a halogen, a precursor or a large ligand, or was on Mo or a silicide.", "Against 9 binding energies of H, O and small molecules on Ru, Rh and Ir, derived from measurements, the mean absolute error was 0.33 eV (29% of the mean size) in rev-vdW-DF2, 0.49 (43%) in r²SCAN+rVV10, 0.33 (29%) in optB88-vdW and 0.29 (25%) in RPBE. In rev-vdW-DF2, all of them were too strong. RPBE's error is mostly that of NH₃ and two alkanes, which it binds too weakly or not at all. In rev-vdW-DF2, 7 differences between them of over 0.2 eV (0.61 on average) were 25% off, and 100% had the right sign. So rev-vdW-DF2 missed our pass mark (0.2 eV and 25%, with differences under 50% off and 85% right in sign). Trends between faces are barely tested. No measured case had a halogen, a precursor or a large ligand, or was on Mo or a compound."], "this_network": {"fragments": 61, "steps": {"with a saddle": 89, "with an estimated top": 1, "dropped, since a fragment of theirs falls apart by itself": 1}, "layers": 12}, "how_steps_are_given": "Each functional's list is the reaction energy and the barrier (electronic, in eV), and log10 of the rate constant per second at 200, 300 and 400 °C. All are for the bare face, and count from reactants that lie apart, so crowding changes them. A rate is the constant times each reactant's coverage, and a landing's is for one site at its dose's pressure. The bonds and the prefactor are rev-vdW-DF2's, and the prefactor goes with the electronic barrier at 300 °C. The lists of fastest steps rank only scissions, chosen transfers and desorption, and not additions or most other reverse steps, which may be faster.", "cycle": {"simulation": "rev-vdW-DF2's at 250 °C", "outcome": "self-limited growth, with solid C favoured", "its last cycle's balance for each Ni atom, to two figures, without traces but with side reactions, which an endless supply of gas can make huge": "Ni(CH2CHCH2)2(g) + 91 [Al(CH3)2Cl]2(g) + 970 Al(CH3)2Cl(g) → 0.062 Ni2Al3(s) + 0.056 Ni3Al4(s) + 0.71 NiAl(s) + 1.5 Al(CH2CHCH2)(CH3)2(g) + 0.21 Al(CH2CHCH2)Cl2(g) + 580 Al(CH3)3(g) + 0.3 AlH(CH3)2(g) + 580 Al(CH3)Cl2(g) + 0.11 C2H4(g) + 0.3 C2H2(g) + 5.4 CH3(g)", "route": "One closed route along that cycle's net flows, for one unit of NiAl. Others run beside it, so its net reaction needn't be the balance. By rev-vdW-DF2's free energies, about 1e-2 Pa of each by-product would stop it, and the model lets none build up. On balance this route takes up no H2.", "net": {"reaction": "Ni(CH2CHCH2)2(g) + 3 [Al(CH3)2Cl]2(g) → NiAl(s) + 2 Al(CH2CHCH2)(CH3)2(g) + 3 Al(CH3)Cl2(g) + 5 CH3(g)", "electronic energy, and free energy at 200, 300 and 400 °C with each gas at 1 bar, in eV": {"rev-vdW-DF2": [11.26, 6.11, 5.17, 4.24], "r²SCAN+rVV10": [10.72, 5.57, 4.63, 3.7], "optB88-vdW": [11.35, 6.2, 5.25, 4.32], "RPBE": [9.93, 4.78, 3.84, 2.91]}, "agreement": "The functionals agree on the sign at 300 °C, where they differ by up to 1.41 eV, or 30% of its mean size.", "by_other_methods": {"about": "Enthalpy at 298 K, partly from measurement. The gases and the solid's free atoms are in each method, in Gaussians, with rev-vdW-DF2's vibrations. The atoms condense by their elements' measured enthalpies of sublimation (CRC Handbook, 2000), and a compound forms from its elements in rev-vdW-DF2. It has no spin–orbit coupling, whose lowering of a heavy atom would put deposition further downhill. No rate or simulation uses it. Against the tabulated enthalpies of 12 reductions of gaseous halides and oxides by H₂, the mean absolute error was 0.46 eV (20% of the mean size) in ωB97M-V, 0.55 (23%) in ωB97M(2) and 0.35 (15%) in CCSD(T). So ωB97M-V missed our pass mark (0.5 eV and 15%). On the 26 reactions by which the slabs' methods were checked, the mean absolute error was 0.72 eV (21% of the mean size) in ωB97M-V, 0.85 (25%) in ωB97M(2) and 0.32 (9.4%) in CCSD(T). On the 3 that burn ligands, the mean absolute error was 1.68 eV (2.7% of the mean size) in ωB97M-V, 1.68 (2.7%) in ωB97M(2) and 0.32 (2.1%) in CCSD(T) (on the 1 that gave a value). No scored case had Rh or Ir. The double hybrid ωB97M(2) can break down on Ni and Co complexes: it gives 4.0 eV for Ni(CO)4 → Ni + 4 CO, over twice CCSD(T)'s 1.9. No scored case had Co.", "enthalpy_at_25_°C_eV": {"CCSD(T)": 11.14, "ωB97M-V": 10.59, "ωB97M(2)": 12.35}}}, "doses": [{"dose": "Ni(CH2CHCH2)2", "sum": "2 Ni2Al3(s) + Ni(CH2CHCH2)2(g) + 4 Cl* → 4 NiAl(s) + 2 Al(CH2CHCH2)Cl* + NiCl2*", "steps": [{"step": "Ni(CH2CHCH2)2(g) → Ni(CH2CHCH2)2*", "rev-vdW-DF2": [-3.34, 0.0, 3.8, 3.8, 3.8], "r²SCAN+rVV10": [-3.45, 0.0, 3.8, 3.8, 3.8], "optB88-vdW": [-3.48, 0.0, 3.8, 3.8, 3.8], "RPBE": [-2.15, 0.0, 3.8, 3.8, 3.8]}, {"step": "Ni(CH2CHCH2)2* → Ni(CH2CHCH2)* + CH2CHCH2*", "rev-vdW-DF2": [-0.89, 10.1, 10.5, 10.8], "r²SCAN+rVV10": [-0.94, 0.25, 9.9, 10.4, 10.7], "optB88-vdW": [-0.88, 0.21, 10.3, 10.7, 11.0], "RPBE": [-0.97, 0.18, 10.6, 11.0, 11.2], "bonds_at_the_saddle": "Ni–C 2.78 Å", "log10_prefactor": 12.6}, {"step": "Ni(CH2CHCH2)* → Ni* + CH2CHCH2*", "rev-vdW-DF2": [0.06, 0.85, 3.9, 5.4, 6.5], "r²SCAN+rVV10": [0.36, 1.11, 1.1, 3.1, 4.6], "optB88-vdW": [-0.05, 0.74, 5.0, 6.4, 7.3], "RPBE": [0.15, 0.87, 3.6, 5.2, 6.4], "bonds_at_the_saddle": "Ni–C 3.35 Å", "log10_prefactor": 12.9}, {"step": "Ni2Al3(s) → 2 NiAl(s) + Al*", "times": "2", "reaction_energy_eV": {"rev-vdW-DF2": 0.41, "r²SCAN+rVV10": 0.47, "optB88-vdW": 0.44, "RPBE": 0.33}}, {"step": "Al* + CH2CHCH2* → Al(CH2CHCH2)*", "times": "2", "rev-vdW-DF2": [0.68, -0.8, 1.6, 3.3], "r²SCAN+rVV10": [0.66, 1.48, -2.9, -0.1, 1.8], "optB88-vdW": [0.7, 1.3, -0.9, 1.5, 3.2], "RPBE": [0.65, 1.39, -1.9, 0.7, 2.5], "bonds_at_the_saddle": "Al–C 3.66 Å", "log10_prefactor": 12.9}, {"step": "Al(CH2CHCH2)* + Cl* → Al(CH2CHCH2)Cl*", "times": "2", "rev-vdW-DF2": [0.0, 0.21, 9.9, 10.3, 10.6], "r²SCAN+rVV10": [-0.06, 0.15, 10.5, 10.8, 11.0], "optB88-vdW": [0.01, 0.22, 9.7, 10.2, 10.5], "RPBE": [0.07, 0.27, 9.2, 9.7, 10.1], "bonds_at_the_saddle": "Al–Cl 3.17 Å", "log10_prefactor": 12.1}, {"step": "Ni* + Cl* → NiCl*", "rev-vdW-DF2": [-0.13, 0.2, 10.4, 10.8, 11.0], "r²SCAN+rVV10": [-0.29, 0.17, 10.7, 11.0, 11.3], "optB88-vdW": [-0.11, 0.21, 10.3, 10.7, 11.0], "RPBE": [-0.12, 10.1, 10.5, 10.8], "bonds_at_the_saddle": "Ni–Cl 3.02 Å", "log10_prefactor": 12.5}, {"step": "NiCl* + Cl* → NiCl2*", "rev-vdW-DF2": [0.26, 0.37, 8.6, 9.3, 9.8], "r²SCAN+rVV10": [0.16, 0.36, 8.7, 9.4, 9.9], "optB88-vdW": [0.26, 0.36, 8.8, 9.4, 9.9], "RPBE": [0.29, 0.41, 8.3, 9.0, 9.6], "bonds_at_the_saddle": "Ni–Cl 2.96 Å", "log10_prefactor": 12.6}]}, {"dose": "Al(CH3)2Cl", "sum": "3 NiAl(s) + 3 [Al(CH3)2Cl]2(g) + 2 Al(CH2CHCH2)Cl* + NiCl2* → 2 Ni2Al3(s) + 2 Al(CH2CHCH2)(CH3)2(g) + 3 Al(CH3)Cl2(g) + 5 CH3(g) + 4 Cl*", "steps": [{"step": "[Al(CH3)2Cl]2(g) → 2 Al(CH3)2Cl*", "times": "3", "rev-vdW-DF2": [-2.13, 0.0, 4.4, 2.6, 1.0], "r²SCAN+rVV10": [-2.23, 0.0, 4.7, 3.8, 2.2], "optB88-vdW": [-2.18, 0.0, 4.5, 3.0, 1.4], "RPBE": [-0.93, 0.0, 1.1, -0.5, -1.6]}, {"step": "Al(CH2CHCH2)Cl* → Al(CH2CHCH2)* + Cl*", "times": "2", "rev-vdW-DF2": [0.0, 0.2, 10.4, 10.8, 11.0], "r²SCAN+rVV10": [0.06, 0.21, 10.3, 10.7, 10.9], "optB88-vdW": [-0.01, 0.22, 10.3, 10.7, 10.9], "RPBE": [-0.07, 0.2, 10.4, 10.8, 11.0], "bonds_at_the_saddle": "Al–Cl 3.17 Å", "log10_prefactor": 12.5}, {"step": "Al(CH3)2Cl* → Al(CH3)2* + Cl*", "times": "6", "rev-vdW-DF2": [-0.07, 0.26, 10.1, 10.5, 10.9], "r²SCAN+rVV10": [-0.16, 0.26, 10.1, 10.5, 10.9], "optB88-vdW": [-0.02, 0.28, 9.8, 10.3, 10.7], "RPBE": [-0.14, 0.25, 10.1, 10.6, 10.9], "bonds_at_the_saddle": "Al–Cl 3.00 Å", "log10_prefactor": 12.8}, {"step": "Al(CH3)2* → Al(CH3)* + CH3*", "times": "6", "rev-vdW-DF2": [-0.64, 0.01, 12.8, 12.8, 12.8], "r²SCAN+rVV10": [-0.61, 0.06, 12.3, 12.4, 12.5], "optB88-vdW": [-0.7, 0.0, 12.9, 12.9, 12.9], "RPBE": [-0.75, 0.0, 12.8, 12.8, 12.9], "bonds_at_the_saddle": "Al–C 2.41 Å", "log10_prefactor": 12.9}, {"step": "NiCl2* → NiCl* + Cl*", "rev-vdW-DF2": [-0.26, 0.12, 11.2, 11.5, 11.6], "r²SCAN+rVV10": [-0.16, 0.2, 10.4, 10.8, 11.0], "optB88-vdW": [-0.26, 0.1, 11.4, 11.6, 11.7], "RPBE": [-0.29, 0.12, 11.3, 11.5, 11.6], "bonds_at_the_saddle": "Ni–Cl 2.96 Å", "log10_prefactor": 12.5}, {"step": "Al(CH3)* → Al* + CH3*", "times": "3", "rev-vdW-DF2": [-0.22, 0.72, 4.6, 5.9, 6.8], "r²SCAN+rVV10": [-0.18, 0.81, 3.6, 5.1, 6.1], "optB88-vdW": [-0.22, 0.76, 4.2, 5.5, 6.5], "RPBE": [-0.11, 0.93, 2.4, 4.0, 5.2], "bonds_at_the_saddle": "Al–C 2.46 Å", "log10_prefactor": 12.2}, {"step": "Al(CH2CHCH2)* + CH3* → Al(CH2CHCH2)(CH3)*", "times": "2", "rev-vdW-DF2": [0.2, 0.86, 2.9, 4.4, 5.5], "r²SCAN+rVV10": [0.11, 0.96, 1.8, 3.5, 4.8], "optB88-vdW": [0.85, 3.0, 4.5, 5.6], "RPBE": [0.26, 0.98, 1.5, 3.3, 4.5], "bonds_at_the_saddle": "Al–C 2.78 Å", "log10_prefactor": 11.9}, {"step": "Al(CH2CHCH2)(CH3)* + CH3* → Al(CH2CHCH2)(CH3)2*", "times": "2", "rev-vdW-DF2": [0.33, 4.6, 5.8, 6.7], "r²SCAN+rVV10": [0.35, 0.69, 4.4, 5.7, 6.6], "optB88-vdW": [0.32, 0.7, 4.2, 5.5, 6.5], "RPBE": [0.43, 0.84, 2.8, 4.4, 5.5], "bonds_at_the_saddle": "Al–C 2.55 Å", "log10_prefactor": 11.7}, {"step": "Al(CH2CHCH2)(CH3)2* → Al(CH2CHCH2)(CH3)2(g)", "times": "2", "rev-vdW-DF2": [2.23, 2.23, -4.7, -0.6, 2.3], "r²SCAN+rVV10": [2.38, 2.38, -6.3, -1.9, 1.2], "optB88-vdW": [2.28, 2.28, -5.2, -1.0, 1.9], "RPBE": [1.09, 1.09, 7.4, 9.4, 10.8], "log10_prefactor": 19.0}, {"step": "NiCl* → Ni* + Cl*", "rev-vdW-DF2": [0.13, 0.33, 9.1, 9.7, 10.1], "r²SCAN+rVV10": [0.29, 0.45, 7.8, 8.6, 9.2], "optB88-vdW": [0.11, 0.31, 9.3, 9.8, 10.3], "RPBE": [0.12, 0.35, 8.9, 9.5, 10.0], "bonds_at_the_saddle": "Ni–Cl 3.02 Å", "log10_prefactor": 12.6}, {"step": "Al(CH3)* + Cl* → Al(CH3)Cl*", "times": "3", "rev-vdW-DF2": [0.47, 0.49, 7.1, 8.0, 8.6], "r²SCAN+rVV10": [0.56, 0.56, 6.5, 7.5, 8.2], "optB88-vdW": [0.46, 0.5, 7.1, 8.0, 8.6], "RPBE": [0.53, 0.56, 6.4, 7.4, 8.2], "bonds_at_the_saddle": "Al–Cl 2.71 Å", "log10_prefactor": 12.3}, {"step": "Al(CH3)Cl* + Cl* → Al(CH3)Cl2*", "times": "3", "rev-vdW-DF2": [-0.18, 0.2, 10.6, 11.0, 11.2], "r²SCAN+rVV10": [-0.21, 0.24, 10.2, 10.6, 10.9], "optB88-vdW": [-0.22, 0.16, 10.9, 11.3, 11.5], "RPBE": [-0.1, 0.25, 10.1, 10.5, 10.9], "bonds_at_the_saddle": "Al–Cl 3.44 Å", "log10_prefactor": 12.7}, {"step": "Al(CH3)Cl2* → Al(CH3)Cl2(g)", "times": "3", "rev-vdW-DF2": [2.36, 2.36, -7.4, -3.2, -0.2], "r²SCAN+rVV10": [2.47, 2.47, -8.5, -4.1, -1.0], "optB88-vdW": [2.45, 2.45, -8.3, -3.9, -0.9], "RPBE": [1.61, 1.61, 0.7, 3.5, 5.4], "log10_prefactor": 17.6}, {"step": "CH3* → CH3(g)", "times": "5", "rev-vdW-DF2": [2.63, 2.63, -11.2, -6.5, -3.3], "r²SCAN+rVV10": [2.53, 2.53, -10.2, -5.7, -2.6], "optB88-vdW": [2.64, 2.64, -11.3, -6.7, -3.4], "RPBE": [2.27, 2.27, -7.3, -3.3, -0.6], "log10_prefactor": 16.6}, {"step": "Ni* → Ni(s)", "reaction_energy_eV": {"rev-vdW-DF2": 0.06, "r²SCAN+rVV10": -0.2, "optB88-vdW": 0.13, "RPBE": 0.2}}, {"step": "1/3 Ni(s) + Al* → 1/3 NiAl3(s)", "times": "3", "reaction_energy_eV": {"rev-vdW-DF2": -0.47, "r²SCAN+rVV10": -0.54, "optB88-vdW": -0.41, "RPBE": -0.43}}, {"step": "2/3 NiAl3(s) → 1/3 Ni2Al3(s) + Al*", "times": "3/2", "reaction_energy_eV": {"rev-vdW-DF2": -0.01, "r²SCAN+rVV10": 0.03, "optB88-vdW": -0.1, "RPBE": -0.04}}, {"step": "2 NiAl(s) + Al* → Ni2Al3(s)", "times": "3/2", "reaction_energy_eV": {"rev-vdW-DF2": -0.41, "r²SCAN+rVV10": -0.47, "optB88-vdW": -0.44, "RPBE": -0.33}}]}]}, "competing_reactions": {"fastest_steps_of_each_reactant_and_ligand": {"Ni(CH2CHCH2)2*": [{"step": "Ni(CH2CHCH2)2* → Ni(CH2CHCH2)* + CH2CHCH2*", "values": "as above"}, {"step": "Ni(CH2CHCH2)2* → Ni(CH2CHCH2)(CH2CHCH)* + H*", "rev-vdW-DF2": [-0.69, 0.81, 5.9, 7.1, 7.9], "r²SCAN+rVV10": [-0.81, 0.82, 5.7, 7.0, 7.8], "optB88-vdW": [-0.68, 0.82, 5.7, 6.9, 7.8], "RPBE": [0.93, 4.5, 6.0, 7.0], "bonds_at_the_saddle": "C–H 1.60 Å", "log10_prefactor": 14.2}, {"step": "Ni(CH2CHCH2)2* + H* → Ni(CH2CHCH2)* + CH3CHCH2*", "rev-vdW-DF2": [-0.81, 1.33, -1.1, 1.3, 3.0], "r²SCAN+rVV10": [-0.86, 1.35, -1.3, 1.1, 2.9], "optB88-vdW": [-0.74, 1.42, -2.1, 0.5, 2.4], "RPBE": [-1.0, 1.34, -1.3, 1.2, 2.9], "bonds_at_the_saddle": "Ni–C 2.51 Å, C–H 1.50 Å", "log10_prefactor": 13.0}, {"step": "Ni(CH2CHCH2)2* → Ni(CH2CHCH2)2(g)", "rev-vdW-DF2": [3.34, 3.34, -18.1, -12.0, -7.8], "r²SCAN+rVV10": [3.45, 3.45, -19.3, -13.0, -8.7], "optB88-vdW": [3.48, 3.48, -19.7, -13.3, -8.9], "RPBE": [2.15, 2.15, -5.4, -1.6, 1.1], "log10_prefactor": 17.3}], "Al(CH3)2Cl*": [{"step": "Al(CH3)2Cl* → Al(CH3)Cl* + CH3*", "rev-vdW-DF2": [-0.25, 10.4, 10.8, 11.1], "r²SCAN+rVV10": [-0.2, 0.25, 10.3, 10.7, 11.0], "optB88-vdW": [-0.27, 10.5, 10.9, 11.2], "RPBE": [-0.36, 0.26, 10.1, 10.6, 10.9], "bonds_at_the_saddle": "Al–C 2.73 Å", "log10_prefactor": 12.9}, {"step": "Al(CH3)2Cl* → Al(CH3)2* + Cl*", "values": "as above"}, {"step": "Al(CH3)2Cl* → Al(CH3)2Cl(g)", "rev-vdW-DF2": [1.71, 1.71, 0.4, 3.4, 5.5], "r²SCAN+rVV10": [1.84, 1.84, -1.0, 2.3, 4.5], "optB88-vdW": [1.76, 1.76, -0.1, 3.0, 5.1], "RPBE": [0.93, 0.93, 8.6, 10.2, 11.3], "log10_prefactor": 18.4}], "H2*": [{"step": "H2* → H2(g)", "rev-vdW-DF2": [0.05, 0.05, 11.5, 11.4, 11.3], "r²SCAN+rVV10": [0.05, 0.05, 11.5, 11.4, 11.3], "optB88-vdW": [0.06, 0.06, 11.3, 11.3, 11.2], "RPBE": [-0.01, 0.0, 12.1, 11.9, 11.8], "log10_prefactor": 11.8}, {"step": "H2* → 2 H*", "rev-vdW-DF2": [-0.8, 0.24, 8.2, 8.4, 8.6], "r²SCAN+rVV10": [-0.92, 0.27, 7.9, 8.2, 8.4], "optB88-vdW": [-0.87, 0.26, 8.0, 8.3, 8.5], "RPBE": [-0.73, 0.32, 7.3, 7.7, 8.0], "bonds_at_the_saddle": "H–H 0.92 Å", "log10_prefactor": 10.6}], "CH2CHCH2*": [{"step": "CH2CHCH2* → CH2CHCH* + H*", "rev-vdW-DF2": [0.15, 1.32, 1.0, 3.2, 4.8], "r²SCAN+rVV10": [0.07, 1.4, 0.2, 2.6, 4.2], "optB88-vdW": [0.13, 1.33, 1.0, 3.2, 4.8], "RPBE": [0.14, 1.32, 1.0, 3.2, 4.8], "bonds_at_the_saddle": "C–H 1.60 Å", "log10_prefactor": 14.8}], "CH3*": [{"step": "CH3* → CH2* + H*", "rev-vdW-DF2": [-0.02, 1.44, -1.7, 0.7, 2.4], "r²SCAN+rVV10": [0.0, 1.56, -2.9, -0.3, 1.5], "optB88-vdW": [-0.07, 1.49, -2.2, 0.3, 2.1], "RPBE": [0.02, 1.5, -2.4, 0.2, 1.9], "bonds_at_the_saddle": "C–H 1.63 Å", "log10_prefactor": 13.4}, {"step": "CH3* → CH3(g)", "values": "as above"}]}, "the_precursor_alone": {"about": "One dose and purge of the precursor on the clean face at 400 °C, in rev-vdW-DF2's simulation.", "gases_given_off_less_taken_up_per_nm2": {"H2(g)": 5.6, "Ni(CH2CHCH2)2(g)": -3.0, "C2H2(g)": 0.81, "CH3CHCH2(g)": 0.37}, "left_on_each_nm2": {"CHCHCH*": 4.2, "C*": 0.72, "CH2CCH*": 0.41, "Ni*": 0.34, "Al(CH2CHCH2)*": 0.32, "CH*": 0.084}, "one_of_its_routes": "Ni2Al3(s) + Ni(CH2CHCH2)2(g) → 3 NiAl(s) + 2 CHCHCH* + 2 H2(g)", "steps": [{"step": "Ni(CH2CHCH2)2(g) → Ni(CH2CHCH2)2*", "values": "as above"}, {"step": "Ni(CH2CHCH2)2* → Ni(CH2CHCH2)* + CH2CHCH2*", "values": "as above"}, {"step": "Ni(CH2CHCH2)* → Ni(CH2CHCH)* + H*", "rev-vdW-DF2": [0.05, 1.01, 3.4, 5.0, 6.1], "r²SCAN+rVV10": [0.13, 1.09, 2.7, 4.3, 5.6], "optB88-vdW": [-0.06, 1.03, 3.3, 4.9, 6.0], "RPBE": [0.15, 1.17, 1.7, 3.6, 4.9], "bonds_at_the_saddle": "C–H 1.66 Å", "log10_prefactor": 13.9}, {"step": "Ni(CH2CHCH)* → Ni* + CH2CHCH*", "rev-vdW-DF2": [0.16, 0.52, 7.4, 8.4, 9.0], "r²SCAN+rVV10": [0.29, 0.6, 6.5, 7.6, 8.4], "optB88-vdW": [0.13, 0.51, 7.5, 8.4, 9.1], "RPBE": [0.14, 0.53, 7.2, 8.2, 8.9], "bonds_at_the_saddle": "Ni–C 2.54 Å", "log10_prefactor": 12.9}, {"step": "CH2CHCH2* → CH2CHCH* + H*", "values": "as above"}, {"step": "CH2CHCH* → CHCHCH* + H*", "times": "2", "rev-vdW-DF2": [-0.25, 1.1, 3.0, 4.8, 6.1], "r²SCAN+rVV10": [-0.31, 1.26, 1.3, 3.4, 4.9], "optB88-vdW": [-0.31, 1.07, 3.4, 5.1, 6.3], "RPBE": [-0.08, 1.21, 1.9, 3.9, 5.3], "bonds_at_the_saddle": "C–H 1.71 Å", "log10_prefactor": 14.5}, {"step": "2 H* → H2*", "times": "2", "rev-vdW-DF2": [0.8, 1.05, 2.4, 4.2, 5.6], "r²SCAN+rVV10": [0.92, 1.19, 0.9, 3.0, 4.5], "optB88-vdW": [0.87, 1.13, 1.5, 3.5, 5.0], "RPBE": [0.73, 1.05, 2.3, 4.2, 5.6], "bonds_at_the_saddle": "H–H 0.92 Å", "log10_prefactor": 13.4}, {"step": "H2* → H2(g)", "times": "2", "values": "as above"}, {"step": "Ni* → Ni(s)", "values": "as above"}, {"step": "Ni2Al3(s) → 2 NiAl(s) + Al*", "values": "as above"}, {"step": "1/3 Ni(s) + Al* → 1/3 NiAl3(s)", "times": "3", "values": "as above"}, {"step": "1/2 NiAl3(s) → 1/2 NiAl(s) + Al*", "times": "2", "reaction_energy_eV": {"rev-vdW-DF2": 0.09, "r²SCAN+rVV10": 0.14, "optB88-vdW": 0.04, "RPBE": 0.05}}]}, "by_thermodynamics": {"about": "Each reactant's most favourable overall reaction by itself or with the film, whatever its rate, among the calculated solids and this network's gases, by rev-vdW-DF2's free energy at 300 °C.", "Ni(CH2CHCH2)2": {"reaction": "Ni2Al3(s) + Ni(CH2CHCH2)2(g) → 3 NiAl(s) + 7/2 C(s) + 5/2 CH4(g)", "electronic energy, and free energy at 200, 300 and 400 °C with each gas at 1 bar, in eV": {"rev-vdW-DF2": [-4.69, -5.51, -5.67, -5.83], "r²SCAN+rVV10": [-4.87, -5.7, -5.86, -6.01], "optB88-vdW": [-4.6, -5.43, -5.59, -5.74], "RPBE": [-4.11, -4.94, -5.1, -5.25]}, "agreement": "The functionals agree on the sign at 300 °C, where they differ by up to 0.76 eV, or 14% of its mean size."}, "Al(CH3)2Cl": {"reaction": "Al(CH3)2Cl(g) → 1/6 Al4C3(s) + 1/3 AlCl3(s) + 3/2 CH4(g)", "electronic energy, and free energy at 200, 300 and 400 °C with each gas at 1 bar, in eV": {"rev-vdW-DF2": [-1.28, -1.12, -1.09, -1.06], "r²SCAN+rVV10": [-1.42, -1.27, -1.24, -1.2], "optB88-vdW": [-1.3, -1.15, -1.12, -1.08], "RPBE": [-0.7, -0.54, -0.51, -0.48]}, "agreement": "The functionals agree on the sign at 300 °C, where they differ by up to 0.73 eV, or 74% of its mean size."}, "H2": "none"}, "decomposition_in_the_gas": {"method": "Single points in Gaussian bases in our DFT code, on PBE0-D3(BJ) structures, for the single steps that a search with the learned potential OrbMol-v2 found likeliest. Saddles have transition-state theory's rates, and bonds that break without one a ceiling, from rejoining at every collision. The rates are for 10 Pa of the vapour in 100 Pa of N2, and are forward ones alone, so less is lost where the products rejoin. Surfaces, chains and routes of several steps aren't counted, and can be far faster. Against 5 measured rates of silanes' and aluminium alkyls' eliminations at high pressure, the rates were off by a mean factor of 18.1 in ωB97M-V, 19.8 in PBE0-D3(BJ) and 86.0 in r²SCAN-D4. As free-energy barriers, in ωB97M-V, 8 differences between them of over 0.2 eV (0.68 on average) were 29% off, and 100% had the right sign. So ωB97M-V missed our pass mark (tenfold, with differences under 50% off and 85% right in sign). No transition metal's rate was checked, nor the slowing at low pressure. These rates aren't in the simulation.", "Ni(CH2CHCH2)2": {"fastest_at_400_°C": "Ni(CH2CHCH2)2 → Ni + CH2CHCH2CH2CHCH2", "doubts": ["Some of these results are doubtful; see the notes after them."], "log10 of a ceiling on the calculated channels' forward rate per second at 200, 300 and 400 °C": {"ωB97M-V": [-9.1, -4.5, -1.2], "PBE0-D3(BJ)": [-11.0, -6.0, -2.5], "r²SCAN-D4": [-18.6, -11.8, -7.0], "ωB97M(2)": [-25.7, -17.7, -12.1], "CCSD(T)": [-18.4, -12.1, -7.7]}, "notes_on_the_results": {"doubts": ["The fastest channel, Ni(CH2CHCH2)2 → Ni + CH2CHCH2CH2CHCH2, needs a change of spin, so its real rate may be lower by many powers of ten.", "ωB97M-V's energy of Ni(CH2CHCH2)2 → Ni + CH2CHCH2CH2CHCH2 is 84 kJ/mol below CCSD(T)'s 334 (both electronic), so the main value is unsure.", "The energy of Ni(CH2CHCH2)2 → Ni + CH2CHCH2CH2CHCH2 by ωB97M(2) lies 66 kJ/mol outside the other functionals' 250 to 357 (all electronic). Either side may be wrong."]}}, "Al(CH3)2Cl": {"fastest_at_400_°C": "Al(CH3)2Cl → Al(CH3)Cl + CH3", "doubts": ["Some of these results are doubtful; see the notes after them."], "log10 of a ceiling on the calculated channels' forward rate per second at 200, 300 and 400 °C": {"ωB97M-V": [-21.8, -14.8, -9.9], "PBE0-D3(BJ)": [-19.4, -12.7, -8.2], "r²SCAN-D4": [-18.0, -11.5, -7.2], "ωB97M(2)": [-21.3, -14.4, -9.6], "CCSD(T)": [-20.6, -13.8, -9.1]}, "notes_on_the_results": {"doubts": ["The splitting of Al2(CH3)4Cl2 isn't counted as decomposition. In ωB97M-V, 0.942% of the formula units in 10 Pa are single Al(CH3)2Cl at 100 °C, and 100% at 400 °C. The total lacks their reactions with each other, and the oligomers' own channels."]}}, "H2": {"fastest_at_400_°C": "H2 → 2 H", "log10 of a ceiling on the calculated channels' forward rate per second at 200, 300 and 400 °C": {"ωB97M-V": [-39.8, -31.6, -25.8], "PBE0-D3(BJ)": [-38.0, -30.1, -24.5], "r²SCAN-D4": [-39.4, -31.3, -25.6], "ωB97M(2)": [-39.8, -31.6, -25.8], "CCSD(T)": [-40.2, -31.9, -26.1]}}}}, "simulated_growth": {"about": "Simulated every 25 °C. Growth is the metal's atoms a nm² in the last cycle, and counts from 0.15. It's unlimited, as in chemical vapour deposition, if it's over 30 or if a dose of the precursor by itself still deposits over a quarter as much after 200 to 1,900 s of it, on the shared steps, which lack any traps or routes that this cycle's add. That deposit may then still be changing, by tenfold or more. What one reactant deposits otherwise is named at about that share, and etching is a net loss of the metal. Such rates assume an endless supply of gas. Self-limited growth needn't be saturated, since the cycle may clear the residues that stop a reactant by itself. A window is where growth is self-limited, the metal's share of the deposit is within 9 at.% of the film's, the precursor doesn't go on depositing with its residues, and no foreign solid is named. One is named only if it's favoured at the end of every dose (in unlimited growth, of the precursor's), among the elements and the incomplete set of compounds, nearly all binary, that were calculated. The face also has to hold over one atom a nm² of each of its foreign elements, even if only in whole ligands, so a solid may be favoured within a window too. Of several, the one that gains most for each of its atoms is named, though another may be more stable. Wherever growth passed those tests as self-limited, up to five cycles were also run with the precursor's dose 100 times as long, and likewise with that of any co-reactant with Al or Zn. The precursor's part of a deposit is its metal, and that co-reactant's is all the rest. Unless that part was then under 4.5 atoms a nm², or under 7.5 times the usual growth, whole runs followed with the dose 10 and 100 times as long, and one that swings gives its mean. A rise from one length to the next is steep if each usual dose's length adds over 0.15 atoms a nm², and over a quarter of the usual growth. Growth doesn't count as self-limited where that part passes 45 atoms a nm² (80 for the precursor on a metal, with a co-reactant of Si or B, or with one of Al or Zn where the precursor alone deposits under 0.15) with or after a steep rise, even if it then levels off. Where the hundredfold dose gave under 45, but over 13.5 and over 22.5 times the usual growth, a dose 1,000 times as long was run too, which counts only if its own rise is steep. All those runs start from the clean face, which a longer dose can poison sooner, so a rise can be missed. The amounts are given up to 400 °C, and not for the further runs. All four functionals put every checked deposition from a halide, a carbonyl or RuO4 too far uphill, by about half of its enthalpy's mean size, so a lack of growth, or etching, may be false even where they agree.", "doubt": "Any metal from the precursor by itself grows at this compound face's rates, though it would soon cover the face, so such growth may be false. As the precursor lands, a ligand already lets go of much of its hold on the metal, so its binding includes that, and its first barriers aren't those of the whole molecule. Whether a search finds such a form is partly chance, and can make similar precursors' binding differ by over 2 eV. The precursor's carbon has no sink in the model's main runs, so any that stays shuts the face, and limits the growth by assumption. A lack of deposition by the precursor alone, or a window's upper end, is therefore no sign that it's stable. In the other limit, if its carbon can also become graphite with no barrier, which may be too easy, the precursor alone first goes on depositing at 375 °C in rev-vdW-DF2. Only bare C atoms and chains become graphite, so any other fragments can jam the face, and delay that by over 100 K. In rev-vdW-DF2 at 325 to 375 °C a dose converts or removes nearly all of the main solid in the one layer within reach, so with a deeper reach it might go on.", "rev-vdW-DF2": {"outcomes": {"50 °C": "no growth of Ni2Al3", "75 to 175 °C": "no growth of Ni2Al3, with solid C favoured", "200 to 225 °C": "self-limited growth, off the film's composition, with solid C favoured", "250 to 275 °C": "self-limited growth, with solid C favoured", "300 °C": "growth, with solid C favoured; the co-reactant by itself, from the clean face, goes on depositing its own metal", "325 to 375 °C": "growth, with solid C favoured; a dose converts or removes nearly all of the main solid within reach, so the amounts may depend on that assumed depth; the co-reactant by itself, from the clean face, goes on depositing its own metal", "400 to 425 °C": "growth, with solid C favoured; the co-reactant by itself, from the clean face, goes on depositing its own metal", "450 to 550 °C": "the cycles deposit an excess of the co-reactant's metal, off the film's composition, with solid C favoured; a dose converts or removes nearly all of the main solid within reach, so the amounts may depend on that assumed depth; the co-reactant by itself, from the clean face, goes on depositing its own metal", "575 to 625 °C": "unlimited growth, off the film's composition, with solid C favoured; a dose converts or removes nearly all of the main solid within reach, so the amounts may depend on that assumed depth; the co-reactant by itself, from the clean face, goes on depositing its own metal; the precursor by itself deposits more if its residues can form Ni3C (which is unstable to its elements at 300 °C, and so stands for an impure film)", "650 °C": "unlimited growth, off the film's composition, with solid C favoured; the co-reactant by itself, from the clean face, goes on depositing its own metal; the precursor by itself deposits more if its residues can form Ni3C (which is unstable to its elements at 300 °C, and so stands for an impure film)"}, "°C": [100, 150, 200, 250, 300, 350, 400], "Ni in a cycle": [0.0093, 0.0064, 0.19, 0.51, 0.81, 2.4, 3.8], "Al in a cycle": [0, 0.0064, 0.19, 0.57, 1.0, 3.6, 6.2], "Ni from the precursor alone, with no sink for its carbon": [0, 0, 0, 0, 0, 0.0071, 0], "Ni from the precursor alone, if its residues can form solids, and its carbon graphite, with no barrier": [0, 0, 0, 0, 0, 0.019, 1.1], "atoms from Al(CH3)2Cl alone, in one dose after a long exposure of the clean face": [0, 0, 0, 0, 0.79, 7.2, 44], "still_changing_in_the_last_cycle": "175 to 200 °C", "C left in broken ligands by its first dose": [6.4, 7.3, 15, 15, 15, 15, 15], "at_175_°C_where_the_cycles_give_no_growth": {"left_on_each_nm2": {"CH2*": 3.7, "NiCl2*": 3.4, "CHCHCH*": 2.4, "CH*": 0.42}, "most_limiting_step": "CH3* → CH3(g), in the dose and purge of Al(CH3)2Cl. Its barrier on the bare face is 2.63 eV. Made ten times faster both ways, it raises the growth a few cycles later from 0.022 to 0.094, the most of 18 tried that pile up no residue. Over the last 20 of 200 more cycles the mean growth is 0.077 with that haste, and 0.016 without."}}, "r²SCAN+rVV10": {"outcomes": {"50 to 100 °C": "no growth of Ni2Al3", "125 to 175 °C": "no growth of Ni2Al3, with solid C favoured", "200 to 225 °C": "self-limited growth, with solid C favoured", "250 °C": "growth, with solid C favoured; the deposit rises steeply with a longer dose of Al(CH3)2Cl, to several layers", "275 °C": "growth, with solid C favoured; the co-reactant by itself, from the clean face, goes on depositing its own metal", "300 to 325 °C": "growth, off the film's composition, with solid C favoured; the co-reactant by itself, from the clean face, goes on depositing its own metal", "350 to 450 °C": "the cycles deposit an excess of the co-reactant's metal, off the film's composition, with solid C favoured; the co-reactant by itself, from the clean face, goes on depositing its own metal", "475 to 500 °C": "the cycles deposit an excess of the co-reactant's metal, off the film's composition, with solid Al4C3 favoured; the co-reactant by itself, from the clean face, goes on depositing its own metal", "525 to 600 °C": "the cycles deposit an excess of the co-reactant's metal, off the film's composition, with solid Al4C3 favoured; a dose converts or removes nearly all of the main solid within reach, so the amounts may depend on that assumed depth; the co-reactant by itself, from the clean face, goes on depositing its own metal", "625 °C": "the cycles deposit an excess of the co-reactant's metal, off the film's composition, with solid Al4C3 favoured; a dose converts or removes nearly all of the main solid within reach, so the amounts may depend on that assumed depth; the co-reactant by itself, from the clean face, goes on depositing its own metal; the precursor by itself deposits more if its residues can form Ni3C (which is unstable to its elements at 300 °C, and so stands for an impure film)", "650 °C": "unlimited growth, off the film's composition, with solid C favoured; a dose converts or removes nearly all of the main solid within reach, so the amounts may depend on that assumed depth; the co-reactant by itself, from the clean face, goes on depositing its own metal; the precursor by itself deposits more if its residues can form Ni3C (which is unstable to its elements at 300 °C, and so stands for an impure film)"}, "°C": [100, 150, 200, 250, 300, 350, 400], "Ni in a cycle": [0, 0.0089, 0.31, 0.77, 0.27, 1.5, 3.1], "Al in a cycle": [0, 0.0055, 0.35, 1.1, 3.5, 33, 150], "Ni from the precursor alone, with no sink for its carbon": [0, 0.012, 0, 0, 0, 0, 0], "Ni from the precursor alone, if its residues can form solids, and its carbon graphite, with no barrier": [0, 0.012, 0, 0, 0, 0, 0.042], "atoms from Al(CH3)2Cl alone, in one dose after a long exposure of the clean face": [0, 0, 0, 0.058, 1.7, 84, 470], "atoms a nm² in a cycle with longer doses of Al(CH3)2Cl": {"250 °C, where a longer dose's amounts are still changing": {"times as long": [1, 10, 100, 1000], "Ni": [0.77, 1.5, 1.4, 1.1], "Al": [1.1, 2.4, 45, 460]}}, "still_changing_in_the_last_cycle": "150 and 250 °C", "C left in broken ligands by its first dose": [2.9, 6.5, 12, 15, 15, 14, 14], "at_175_°C_where_the_cycles_give_no_growth": {"left_on_each_nm2": {"Cl*": 4.5, "CH2*": 3.8, "CHCHCH*": 2.2, "CH*": 0.63}, "most_limiting_step": "CH3* → CH3(g), in the dose and purge of Al(CH3)2Cl. Its barrier on the bare face is 2.53 eV. Made ten times faster both ways, it raises the growth a few cycles later from 0.071 to 0.28, the most of 22 tried that pile up no residue. Over the last 20 of 200 more cycles the mean growth is 0.26 with that haste, and 0.068 without."}}, "optB88-vdW": {"outcomes": {"50 °C": "no growth of Ni2Al3", "75 to 175 °C": "no growth of Ni2Al3, with solid C favoured", "200 to 225 °C": "self-limited growth, off the film's composition, with solid C favoured", "250 to 275 °C": "self-limited growth, with solid C favoured", "300 to 350 °C": "growth, with solid C favoured; a dose converts or removes nearly all of the main solid within reach, so the amounts may depend on that assumed depth; the co-reactant by itself, from the clean face, goes on depositing its own metal", "375 to 425 °C": "growth, with solid C favoured; the co-reactant by itself, from the clean face, goes on depositing its own metal", "450 °C": "growth, off the film's composition, with solid C favoured; the co-reactant by itself, from the clean face, goes on depositing its own metal", "475 to 525 °C": "the cycles deposit an excess of the co-reactant's metal, off the film's composition, with solid C favoured; a dose converts or removes nearly all of the main solid within reach, so the amounts may depend on that assumed depth; the co-reactant by itself, from the clean face, goes on depositing its own metal", "550 to 575 °C": "the cycles deposit an excess of the co-reactant's metal, off the film's composition, with solid Al4C3 favoured; a dose converts or removes nearly all of the main solid within reach, so the amounts may depend on that assumed depth; the co-reactant by itself, from the clean face, goes on depositing its own metal", "600 °C": "the cycles deposit an excess of the co-reactant's metal, off the film's composition, with solid Al4C3 favoured; a dose converts or removes nearly all of the main solid within reach, so the amounts may depend on that assumed depth; the co-reactant by itself, from the clean face, goes on depositing its own metal; the precursor by itself deposits more if its residues can form Ni3C (which is unstable to its elements at 300 °C, and so stands for an impure film)", "625 to 650 °C": "unlimited growth, off the film's composition, with solid C favoured; a dose converts or removes nearly all of the main solid within reach, so the amounts may depend on that assumed depth; the co-reactant by itself, from the clean face, goes on depositing its own metal; the precursor by itself deposits more if its residues can form Ni3C (which is unstable to its elements at 300 °C, and so stands for an impure film)"}, "°C": [100, 150, 200, 250, 300, 350, 400], "Ni in a cycle": [0.0052, 0, 0.15, 0.7, 1.1, 2.3, 3.8], "Al in a cycle": [0, 0, 0.15, 0.78, 1.5, 3.5, 5.7], "Ni from the precursor alone, with no sink for its carbon": [0.024, 0, 0, 0, 0, 0, 0.015], "Ni from the precursor alone, if its residues can form solids, and its carbon graphite, with no barrier": [0.024, 0, 0, 0, 0, 0.015, 1.1], "atoms from Al(CH3)2Cl alone, in one dose after a long exposure of the clean face": [0, 0, 0, 0, 0.5, 5.4, 35], "still_changing_in_the_last_cycle": "125 °C", "C left in broken ligands by its first dose": [6.4, 7.6, 15, 15, 15, 15, 15], "at_175_°C_where_the_cycles_give_no_growth": {"left_on_each_nm2": {"CHCHCH*": 4.4, "NiCl2*": 3.5, "Ni*": 1.7, "CH2*": 0.7}, "most_limiting_step": "CH3* → CH3(g), in the dose and purge of Al(CH3)2Cl. Its barrier on the bare face is 2.64 eV. Made ten times faster both ways, it raises the growth a few cycles later from 0.024 to 0.16, the most of 19 tried that pile up no residue. Over the last 20 of 200 more cycles the mean growth is 0.1 with that haste, and 0.025 without."}}, "RPBE": {"outcomes": {"50 to 100 °C": "no growth of Ni2Al3", "125 °C": "no growth of Ni2Al3, with solid C favoured", "150 to 175 °C": "no growth of Ni2Al3", "200 °C": "no growth of Ni2Al3, with solid C favoured", "225 °C": "self-limited growth, with solid C favoured", "250 °C": "growth, with solid C favoured; the co-reactant by itself, from the clean face, goes on depositing its own metal", "275 °C": "no growth of Ni2Al3, with solid C favoured; the co-reactant by itself, from the clean face, goes on depositing its own metal", "300 to 375 °C": "the cycles deposit an excess of the co-reactant's metal, with solid C favoured; the co-reactant by itself, from the clean face, goes on depositing its own metal", "400 to 500 °C": "the cycles deposit an excess of the co-reactant's metal, off the film's composition, with solid C favoured; the co-reactant by itself, from the clean face, goes on depositing its own metal", "525 to 575 °C": "unlimited growth, off the film's composition, with solid C favoured; a dose converts or removes nearly all of the main solid within reach, so the amounts may depend on that assumed depth; the co-reactant by itself, from the clean face, goes on depositing its own metal", "600 to 625 °C": "unlimited growth, off the film's composition, with solid C favoured; a dose converts or removes nearly all of the main solid within reach, so the amounts may depend on that assumed depth; the co-reactant by itself, from the clean face, goes on depositing its own metal; the precursor by itself deposits more if its residues can form Ni3C (which is unstable to its elements at 300 °C, and so stands for an impure film)", "650 °C": "unlimited growth, off the film's composition, with solid C favoured; the co-reactant by itself, from the clean face, goes on depositing its own metal"}, "°C": [100, 150, 200, 250, 300, 350, 400], "Ni in a cycle": [0, 0, 0.12, 0.68, 0.0065, 0, 0.36], "Al in a cycle": [0, 0, 0.12, 0.9, 3.1, 21, 85], "Ni from the precursor alone, with no sink for its carbon": [0, 0.026, 0, 0, 0, 0, 0], "Ni from the precursor alone, if its residues can form solids, and its carbon graphite, with no barrier": [0, 0.026, 0, 0, 0, 0, 0.25], "atoms from Al(CH3)2Cl alone, in one dose after a long exposure of the clean face": [0, 0, 0, 0.27, 2.3, 47, 230], "still_changing_in_the_last_cycle": "200 to 225 °C", "earlier_cycles_that_did_grow_where_the_last_doesn't,_if_ten_or_more": {"200 °C": 73, "275 °C": 13}, "C left in broken ligands by its first dose": [3.7, 6.7, 7.8, 9.9, 10, 9.5, 5.8], "at_200_°C_where_the_cycles_give_no_growth": {"left_on_each_nm2": {"CH*": 3.9, "Cl*": 3.2, "CH2*": 0.37}, "most_limiting_step": "CH3* → CH3(g), in the dose and purge of Al(CH3)2Cl. Its barrier on the bare face is 2.27 eV. Made ten times faster both ways, it raises the growth a few cycles later from 0.096 to 0.21, the most of 13 tried that pile up no residue. Over the last 20 of 200 more cycles the mean growth is 0.23 with that haste, and 0.089 without."}}, "rev-vdW-DF2, if every adsorbate crowds every other": {"50 °C": "no growth of Ni2Al3", "75 to 325 °C": "no growth of Ni2Al3, with solid C favoured", "350 to 425 °C": "unlimited growth, off the film's composition, with solid C favoured", "450 °C": "unlimited growth, off the film's composition, with solid C favoured; a dose converts or removes nearly all of the main solid within reach, so the amounts may depend on that assumed depth", "475 to 525 °C": "unlimited growth, with solid C favoured; a dose converts or removes nearly all of the main solid within reach, so the amounts may depend on that assumed depth", "550 to 625 °C": "unlimited growth, off the film's composition, with solid C favoured", "650 °C": "unlimited growth, off the film's composition, with solid C favoured; the precursor by itself deposits more if its residues can form Ni3C (which is unstable to its elements at 300 °C, and so stands for an impure film)"}, "rev-vdW-DF2, if a metal atom can join or leave the film with one halogen, as at a kink": {"50 °C": "no growth of Ni2Al3", "75 to 175 °C": "no growth of Ni2Al3, with solid C favoured", "200 to 225 °C": "self-limited growth, off the film's composition, with solid C favoured", "250 to 275 °C": "self-limited growth, with solid C favoured", "300 °C": "growth, with solid C favoured; the co-reactant by itself, from the clean face, goes on depositing its own metal", "325 to 375 °C": "growth, with solid C favoured; a dose converts or removes nearly all of the main solid within reach, so the amounts may depend on that assumed depth; the co-reactant by itself, from the clean face, goes on depositing its own metal", "400 to 425 °C": "growth, with solid C favoured; the co-reactant by itself, from the clean face, goes on depositing its own metal", "450 to 550 °C": "the cycles deposit an excess of the co-reactant's metal, off the film's composition, with solid C favoured; a dose converts or removes nearly all of the main solid within reach, so the amounts may depend on that assumed depth; the co-reactant by itself, from the clean face, goes on depositing its own metal", "575 to 625 °C": "unlimited growth, off the film's composition, with solid C favoured; a dose converts or removes nearly all of the main solid within reach, so the amounts may depend on that assumed depth; the co-reactant by itself, from the clean face, goes on depositing its own metal; the precursor by itself deposits more if its residues can form Ni3C (which is unstable to its elements at 300 °C, and so stands for an impure film)", "650 °C": "unlimited growth, off the film's composition, with solid C favoured; the co-reactant by itself, from the clean face, goes on depositing its own metal; the precursor by itself deposits more if its residues can form Ni3C (which is unstable to its elements at 300 °C, and so stands for an impure film)"}}, "one_simulated_cycle": {"about": "Cycle 100 of rev-vdW-DF2's simulation at 250 °C, on each nm². Only the largest amounts are given.", "doses": [{"dose": "Ni(CH2CHCH2)2", "gases_given_off_less_taken_up": {"Ni(CH2CHCH2)2(g)": -0.51, "H2(g)": 0.49, "Al(CH2CHCH2)Cl2(g)": 0.091, "C2H4(g)": 0.015, "CH3CHCH2(g)": 0.0081}, "left_after_its_purge": {"CH2*": 3.7, "Cl*": 2.6, "CH*": 2.3, "CHCHCH*": 1.6, "Al(CH2CHCH2)Cl*": 0.74, "NiCl2*": 0.21}, "change_in_solids": {"NiAl(s)": 2.1, "Ni2Al3(s)": -0.43, "Ni3Al4(s)": -0.39}}, {"dose": "Al(CH3)2Cl", "gases_given_off_less_taken_up": {"Al(CH3)2Cl(g)": -500, "Al(CH3)Cl2(g)": 300, "Al(CH3)3(g)": 290, "[Al(CH3)2Cl]2(g)": -47, "CH3(g)": 2.8, "Al(CH2CHCH2)(CH3)2(g)": 0.75, "H2(g)": 0.32}, "left_after_its_purge": {"Cl*": 4.2, "CH*": 3.0, "CH2*": 2.8, "CHCHCH*": 1.6, "CH2CCH*": 0.079}, "change_in_solids": {"NiAl(s)": -2.0, "Ni2Al3(s)": 0.54, "Ni3Al4(s)": 0.46}}, {"dose": "H2", "gases_given_off_less_taken_up": {"H2(g)": -0.83, "C2H2(g)": 0.15, "Al(CH2CHCH2)Cl2(g)": 0.011, "Al(CH3)2Cl(g)": 0.01, "Al(CH3)Cl2(g)": 0.0085}, "left_after_its_purge": {"CH2*": 4.2, "Cl*": 4.0, "CH*": 1.8, "CHCHCH*": 1.3, "Al(CH2CHCH2)Cl*": 0.083, "CH2CCH*": 0.057}, "change_in_solids": {"NiAl(s)": 0.27, "Ni2Al3(s)": -0.07, "Ni3Al4(s)": -0.042}}]}, "simulated_window_up_to_400_°C": {"rev-vdW-DF2": "none", "r²SCAN+rVV10": "none", "optB88-vdW": "none", "RPBE": "none", "agreement": "No functional has one.", "rev-vdW-DF2, if every adsorbate crowds every other": "none", "rev-vdW-DF2, if a metal atom can join or leave the film with one halogen, as at a kink": "none", "self-limited growth, without the window's other conditions": {"rev-vdW-DF2": "200 to 275 °C", "r²SCAN+rVV10": "200 to 225 °C", "optB88-vdW": "200 to 275 °C", "RPBE": "225 °C"}}}